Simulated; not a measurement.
{"formula": "Fe2GeSi", "space_group": "P4/mmm", "property": "Bader charges", "method": {"name": "r²SCAN, with Bader's analysis of the density", "program": "our DFT code", "known_error": "In our tests on over 100 crystals, our DFT code's and VASP's mean charges of an element differed by 0.01 e in the median, and by about 0.3 e at most, in perchlorates, where our DFT code's match a calculation with all the electrons."}, "notes": ["A Bader charge is not an oxidation state: in a salt it's usually smaller, and in an alloy it also counts how the atoms share the space.", "Our own script averages the atoms' charges, and gives any maximum of the density on a bond between two like atoms of a non-metal or metalloid to those atoms.", "Electrons between the atoms, as in an electride, count as an atom's unless the density has a maximum there.", "The remaining notes are on the crystal's structure and ground state.", "r²SCAN puts the magnetic metals Cr, Fe and Co too low in energy beside many of their compounds, so one that has been made can seem unstable, most of all where that element is among its competing phases."], "values": {"mean_charges_e": {"Fe": -0.29, "Ge": 0.13, "Si": 0.45}, "mean_basin_volumes_Å3": {"Fe": 10.8, "Ge": 11.9, "Si": 10.2}}, "structure": {"cell": {"a": 2.789, "c": 5.61}, "sites": [["Fe", "2g", 0, 0, 0.2593], ["Ge", "1c", 0.5, 0.5, 0], ["Si", "1d", 0.5, 0.5, 0.5]], "relaxed_in": "r²SCAN", "starting_structure": "a calculated one from the Alexandria database"}, "ground_state": {"method": "r²SCAN", "program": "our DFT code", "energy_above_hull_meV_per_atom": 231, "magnetic_order": "none"}, "run_times": {"this_property": ["Our DFT code, r²SCAN single point with Bader charges (4 atoms, 4,608 k-points): 11 s on 4 vCPUs (AMD EPYC)."]}}